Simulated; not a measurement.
{"formula": "La6ScIn2", "space_group": "C2/m", "property": "a calculation that gave no result", "of": {"calculation": "a calculation of field gradients", "settings": {"element": "In", "spin_orbit": false}}, "method": {"name": "a calculation of field gradients, for the crystal as relaxed in r²SCAN", "program": "dft"}, "notes": ["The remaining notes are on the crystal's structure and ground state.", "r²SCAN can give a metal moments that are too large, or that the real one lacks, and can choose the wrong order."], "caution": "The crystal's structure or ground state is in some doubt; see the notes after the results.", "structure": {"cell": {"a": 17.69, "b": 3.792, "c": 9.027, "beta": 101.47}, "sites": [["La", "4i", 0.0903, 0, 0.6058], ["La", "4i", 0.2112, 0, 0.3151], ["La", "4i", 0.3402, 0, 0.0413], ["Sc", "2a", 0, 0, 0], ["In", "4i", 0.4553, 0, 0.7331]], "relaxed_in": "r²SCAN", "starting_structure": "a calculated one from the Alexandria database"}, "ground_state": {"method": "r²SCAN", "program": "dft", "energy_above_hull_meV_per_atom": 63, "magnetic_order": "antiferromagnetic", "kind_of_order_is_decided_in_this_method": false}, "notes_on_the_results": {"notes": ["The electrons settled in another state when they were calculated again.", "The remaining notes are on the crystal's structure and ground state.", "The magnetic order is undecided, since the lowest states are too close to rank with confidence.", "In its magnetic order, a distortion shifts atoms by up to 0.02 Å, which is averaged out in the structure that is given."]}, "run_times": {"this_calculation": ["r²SCAN single point with electric field gradients, 3 runs (18 atoms, spin-polarised): from 2.9 min (168 k-points) to 15 min (360 k-points) on 16 vCPUs, summing to 27 min."]}}